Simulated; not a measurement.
{"formula": "HfTi3N2", "space_group": "Amm2", "property": "Bader charges", "method": {"name": "r²SCAN, with Bader's analysis of the density", "program": "our DFT code", "known_error": "In our tests on over 100 crystals, our DFT code's and VASP's mean charges of an element differed by 0.01 e in the median, and by about 0.3 e at most, in perchlorates, where our DFT code's match a calculation with all the electrons."}, "notes": ["Sites are numbered by element in the order of the structure's list, and are given only where an element's atoms differ by 0.05 e or more.", "A Bader charge is not an oxidation state: in a salt it's usually smaller, and in an alloy it also counts how the atoms share the space.", "Our own script averages the atoms' charges, and gives any maximum of the density on a bond between two like atoms of a non-metal or metalloid to those atoms.", "Electrons between the atoms, as in an electride, count as an atom's unless the density has a maximum there.", "The values leave out spin–orbit coupling."], "values": {"mean_charges_e": {"Hf": 0.75, "Ti": 1.1, "N": -2.03}, "charges_of_unlike_sites_e": {"Ti1": 1.14, "Ti2": 1.09}, "mean_basin_volumes_Å3": {"Hf": 18.1, "Ti": 12.1, "N": 11.9}}, "structure": {"cell": {"a": 3.086, "b": 6.994, "c": 7.258}, "sites": [["Hf", "2a", 0, 0, 0], ["Ti", "2a", 0, 0, 0.4114], ["Ti", "4e", 0.5, 0.2008, 0.7064], ["N", "2a", 0, 0, 0.698], ["N", "2b", 0.5, 0, 0.2186]], "relaxed_in": "r²SCAN", "starting_structure": "a calculated one from the Open Quantum Materials Database"}, "ground_state": {"method": "r²SCAN", "program": "our DFT code", "energy_above_hull_meV_per_atom": 30, "magnetic_order": "none"}, "run_times": {"this_property": ["Our DFT code, r²SCAN single point with Bader charges (6 atoms, 1,100 k-points): 25 s on 4 vCPUs (AMD EPYC)."]}}